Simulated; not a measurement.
{"formula": "Pd2Au2In3", "space_group": "Cmmm", "property": "plasma frequency and Fermi velocity", "method": {"name": "r²SCAN", "program": "The DFT code and BoltzTraP2 26.3.1", "known_error": "In our tests on 28 metals, its plasma frequencies missed the measured ones by 13% in the median and were mostly too high, most of all in the magnets Fe and FeSn, at 1.7 and 2.6 times the measured."}, "notes": ["BoltzTraP2 interpolated the bands from 1879 irreducible k-points. The sums over the Fermi surface are at 300 K, without spin–orbit coupling. The plasma frequency is Drude's, unscreened. All electrons are taken to have one mean free path λ, which isn't calculated. Correlations that make electrons heavier are left out."], "structure": {"cell": {"a": 3.453, "b": 23.299, "c": 3.233}, "sites": [["Pd", "4i", 0, 0.0672, 0], ["Au", "4i", 0, 0.2039, 0], ["In", "2c", 0.5, 0, 0.5], ["In", "4j", 0, 0.3635, 0.5]], "relaxed_in": "r²SCAN", "starting_structure": "a calculated one from the Alexandria database"}, "values": {"plasma_frequency_eV": 6.82, "rms_fermi_velocity_1e5_m_per_s": 10.2, "resistivity_times_mean_free_path_1e-16_ohm_m2": 11.3, "lowest_plasma_frequency_eV": 6.1, "highest_plasma_frequency_eV": 7.45, "resistivity_times_mean_free_path_along_best_axis_1e-16_ohm_m2": 9.89, "resistivity_times_mean_free_path_along_worst_axis_1e-16_ohm_m2": 14.5}, "ground_state": {"method": "r²SCAN", "program": "dft", "energy_above_hull_meV_per_atom": 75, "magnetic_order": "none"}, "notes_on_the_results": {"notes": ["The plasma frequency is 7.45 eV along a, 6.85 along c and 6.10 along b, with a root mean square of 6.82. On their own k-mesh, these sums have 0.32 states per eV and atom at the Fermi level.", "The resistivity times λ is 9.89 × 10⁻¹⁶ Ω m² along a, 10.6 along c and 14.5 along b, with a harmonic mean of 11.3."]}, "run_times": {"this_property": ["r²SCAN single point with band energies (7 atoms, 336 k-points, bands at 128 k-points): 36 s on 4 vCPUs (Intel Xeon).", "r²SCAN single point with band energies, 7 runs (7 atoms, 336 k-points): from 7 s (bands at 282 k-points) to 15 s (bands at 940 k-points) on 16 vCPUs (AMD EPYC), summing to 84 s.", "BoltzTraP2, band interpolation and Boltzmann transport, 4 runs (7 atoms): from 15 s (6 bands, 128 irreducible k-points) to 45 s (6 bands, 1,879 irreducible k-points) on 4 vCPUs (AMD EPYC), summing to 96 s.", "Together these used 31 vCPU-minutes."]}}